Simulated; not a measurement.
{"subject": "A step of wet etching: the Ge–Ge bond of GeH₂(GeH₃)–GeH₃, attacked in water by F⁻, with no further water molecules", "context": "The cluster is a free molecule that stands for one site of germanium, with no lattice to hold it. The etchant is met in ammonium fluoride and buffered HF. Clusters and etchants are crossed systematically, so this needn't be a workable etch, and one step's rate isn't a film's etch rate.", "cluster_smiles": "[GeH3][GeH2:1][GeH3:2]", "etchant_smiles": "[F-:3]", "numbered_atoms": "1 is the centre, 2 leaves it, and 3 or an atom like it attacks. Protons on N, O, S and halogens are free to move, so the names are of the starting forms.", "total_charge": -1, "method": {"search": "A learned potential (OrbMol-v2), with a correction for the solvent that we fitted to DFT, searched at random for the complexes, intermediates and saddles, with protons passing directly or by way of the other molecules. It kept only paths on which the named etchant breaks the named bond, though a water may bind the centre too, and which leave the cluster's other bonds whole. So an attack by another of the molecules, on another bond or on a capping group may be faster. Most of that search ran on a quicker network that we taught to copy the potential, which then refined the lowest. All structures are closed shells, so no path by way of radicals, or of the solid's own electrons and holes, was searched.", "structures_and_vibrations": "B3LYP-D4 in PySCF, in a C-PCM continuum of water with SMD's radii (but at least 2 Å for metals), then converged the lowest candidates, followed each saddle downhill to both its ends by relaxations in short steps, and gave the vibrations, by differences of its forces. Its basis is def2-SVP on H to F, and def2-TZVP on heavier atoms without the main groups' f functions, with diffuse functions on N, chalcogens and halogens. Every structure, vibration and energy here is from DFT or beyond. ", "energies": "Final energies are single points by PySCF, in the def2-TZVPD basis with density fitting, in SMD's continuum of water at 25 °C, with SMD18's radii for Br and I and at least 2 Å for each metal. Elements past Kr have def2's scalar-relativistic core potentials, and there is no other relativity, no spin–orbit coupling and no counterpoise correction. The second continuum is C-PCM, with 1.2 times the van der Waals radii (1.32 Å for H, and at least 2.4 Å for metals) and no surface tensions. The values in a vacuum are on the same structures. There most ions with two or more negative charges don't bind their last electrons, which only the basis holds in. CCSD(T) is a composite estimate of its basis limit in a vacuum, with ωB97M-V's solvation energy added: Hartree–Fock in quadruple zeta, MP2's correlation extrapolated from triple and quadruple zeta (both by PySCF), and Psi4's DLPNO-CCSD(T) less its local MP2 in triple zeta, with its normal cut-offs, but for a tight one on pairs and looser ones on triples. The bases are jun-cc-pV(n+d)Z for H, B to F and Al to Cl, cc-pwCVnZ for the d block, and aug-cc-pwCVnZ less its highest diffuse shell for the heavier p block, with core potentials from Cu on. The d block's outer cores and the heavier p block's d shells are correlated, and other cores are frozen. On 14 small reactions of ours, the local approximation was 0.014 eV (0.6% of their mean size) from canonical CCSD(T) on average, and at most 0.04 eV (3%), and bound every complex a little too weakly.", "charges_and_bond_orders": "Charges, Wiberg's bond orders (both in intrinsic atomic orbitals) and frontier levels are ωB97M-V's in SMD. Atoms are numbered by their lines in that point's own structure, and angles are in degrees.", "free_energies": "A free energy adds to each method's energy the zero-point and thermal terms of a rigid rotor and harmonic oscillator, with Grimme's free-rotor entropy for soft modes, at 1 mol/L. Each state is the lowest arrangement that was found for it, with no symmetry number or entropy of conformers, so values are for one bond. Changes of conformer and of hydrogen bonds, the moves of protons away from an intermediate's centre or within the reactants' and products' complexes, and a metal's uptake of water are all taken to be fast.", "barriers_and_rates": "The barrier is the largest rise in free energy along the path, from the separate reactants, their complex, or any intermediate that is reached before that rise's top. B3LYP-D4, with estimated thermal terms, judges which minima off the path are so reached. But where such a minimum seemed deep enough to raise the barrier, and its way in lay within about 30 kJ/mol of that top, ωB97M-V at 25 °C settles it for all methods. Every method's barrier is along the path that is lowest by ωB97M-V, which needn't be its own lowest. Rates are Eyring's, with no tunnelling or recrossing. The continuum is that of pure water at 25 °C at every temperature, which is a rough stand-in for a hot or concentrated bath, and its own entropy is counted in the energy. Bringing molecules together costs a gas's entropy here, so a barrier from the separate reactants probably grows too fast with temperature, by roughly 15 kJ/mol in 100 K, and these rates give no reliable activation energy."}, "known_errors": "These calculations missed their check against measurements, in every method. On 31 measured rates of molecules in water, ωB97M-V's barriers are 13 kJ/mol (17%) off on average, which is over a hundredfold in rate. It orders 49 of 53 clearly different pairs of molecules' rates rightly, but its differences are about as far off as the measured ones are large. Against 19 etch rates of Si, Ge and their compounds, each taken as one site's barrier, it's 27 kJ/mol (30%) off, and orders only 16 of 21 clear pairs rightly, so it doesn't predict selectivities. Its 22 activation energies are 30 kJ/mol (51%) too low on average. No molecule tested an oxidation, fluoride's attack on Si, or any bond of Si or Ge but Si–O, and nothing tested HfO₂, ZrO₂, a low-k film or any III–V compound but AlN. For bonds of Ge, ωB97M-V rightly makes SiGe slower than Si in TMAH, but with a barrier 40 kJ/mol (46%) too high. That of Ge in H₂O₂ is 57 (83%) too high, which wrongly makes it slower than Si there, though it really etches far faster. The continuum alone hydrates a small ion too weakly, so with few waters the separate reactants lie too high, by tens of kJ/mol where there are none, and the levels above them are too low. The barrier can still be much higher, with so little water to carry a proton or hydrate the group that leaves. In our own tests, three new searches in place of the one, with an earlier and less thorough way of following them up, moved 102 barriers by 4 kJ/mol (6%) on average, 13 of them by over 10, and by at most 26. Converging and vibrating the structures again in a triple-zeta basis on every atom moved 21 smaller cases' barriers by 1.2 kJ/mol (1.4%) on average, and by at most 4. The forces leave out the grid's response. Adding it, on a finer grid, moved 34 structures' free energies by 0.3 kJ/mol on average (0.4% of a typical barrier), and by at most 3.", "separate_reactants": {"about": "The zero of every level is the cluster alone at 1 mol/L, and the etchant together with its waters at 1 mol/L, each in the continuum.", "cluster": {"centre": "Ge2", "centre's_charge": 0.15, "centre's_neighbours": [{"atoms": "Ge2–Ge3", "group": "GeH₃, which leaves", "length_ang": 2.437, "bond_order": 0.99, "charge": 0.28}, {"atoms": "Ge2–Ge1", "group": "GeH₃", "length_ang": 2.437, "bond_order": 0.99, "charge": 0.28, "angle_from_the_leaving_atom": 111}, {"atoms": "Ge2–H7", "group": "H", "length_ang": 1.546, "bond_order": 0.97, "charge": -0.08, "angle_from_the_leaving_atom": 110}, {"atoms": "Ge2–H8", "group": "H", "length_ang": 1.546, "bond_order": 0.97, "charge": -0.08, "angle_from_the_leaving_atom": 110}], "highest_filled_eV": -9.348, "lowest_empty_eV": 1.337}, "etchant_with_its_waters": {"molecules": "F⁻", "highest_filled_eV": -10.196}}, "mechanism": "direct: no adduct of the new group was found to lie on the path", "lowest_path_found": [{"point": "the reactants' complex", "molecules": "Ge₃H₈ + F⁻", "free_energy_at_25_C_kJ_per_mol": {"ωB97M-V": 16.5, "PBE0-D3(BJ)": 17.2, "r²SCAN-D4": 14.7, "LC-ωPBE-D3(BJ)": 18.0, "CCSD(T)": 17.3, "ωB97M-V in C-PCM": 17.8}, "energy_without_thermal_terms_by_ωB97M-V_kJ_per_mol": -3.7, "centre": "Ge2", "centre's_charge": 0.14, "centre's_neighbours": [{"atoms": "Ge2–Ge3", "group": "GeH₃, which leaves", "length_ang": 2.435, "bond_order": 0.99, "charge": 0.27}, {"atoms": "Ge2–Ge1", "group": "GeH₃", "length_ang": 2.435, "bond_order": 0.99, "charge": 0.27, "angle_from_the_leaving_atom": 112}, {"atoms": "Ge2–H8", "group": "H", "length_ang": 1.546, "bond_order": 0.97, "charge": -0.08, "angle_from_the_leaving_atom": 109}, {"atoms": "Ge2–H9", "group": "H", "length_ang": 1.546, "bond_order": 0.97, "charge": -0.08, "angle_from_the_leaving_atom": 109}]}, {"point": "held point 1", "what": "No lower saddle was found for this part, in which Ge2–F4 forms and Ge2–Ge3 breaks. In its place this is the structure relaxed with Ge2–Ge3 held apart, from which DFT falls to the bonded side when it's let go.", "force_left_on_that_bond_eV_per_ang": 0.12, "free_energy_at_25_C_kJ_per_mol": {"ωB97M-V": 59.2, "PBE0-D3(BJ)": 68.4, "r²SCAN-D4": 57.2, "LC-ωPBE-D3(BJ)": 84.8, "CCSD(T)": 63.7, "ωB97M-V in C-PCM": 61.6}, "energy_without_thermal_terms_by_ωB97M-V_kJ_per_mol": 45.2, "centre": "Ge2", "centre's_charge": 0.74, "centre's_neighbours": [{"atoms": "Ge2–Ge3", "group": "GeH₃, which leaves", "length_ang": 4.396, "bond_order": 0.04, "charge": -0.48}, {"atoms": "Ge2–Ge1", "group": "GeH₃", "length_ang": 2.439, "bond_order": 0.97, "charge": 0.26, "angle_from_the_leaving_atom": 66}, {"atoms": "Ge2–F4", "group": "F", "length_ang": 1.824, "bond_order": 0.57, "charge": -0.62, "hydrogen_bonds_accepted": 0, "angle_from_the_leaving_atom": 171}, {"atoms": "Ge2–H8", "group": "H", "length_ang": 1.539, "bond_order": 0.94, "charge": -0.09, "angle_from_the_leaving_atom": 84}, {"atoms": "Ge2–H9", "group": "H", "length_ang": 1.539, "bond_order": 0.94, "charge": -0.09, "angle_from_the_leaving_atom": 81}], "other_imaginary_modes_counted_as_real_per_cm": ["41i"]}, {"point": "the products' complex", "molecules": "Ge₂H₅F + GeH₃⁻", "free_energy_at_25_C_kJ_per_mol": {"ωB97M-V": 55.1, "PBE0-D3(BJ)": 60.6, "r²SCAN-D4": 49.0, "LC-ωPBE-D3(BJ)": 81.3, "CCSD(T)": 60.3, "ωB97M-V in C-PCM": 55.3}, "energy_without_thermal_terms_by_ωB97M-V_kJ_per_mol": 37.5, "centre": "Ge2", "centre's_charge": 0.68, "centre's_neighbours": [{"atoms": "Ge2–Ge3", "group": "GeH₃, which leaves", "length_ang": 3.741, "bond_order": 0.08, "charge": -0.37}, {"atoms": "Ge2–Ge1", "group": "GeH₃", "length_ang": 2.432, "bond_order": 0.97, "charge": 0.27}, {"atoms": "Ge2–F4", "group": "F", "length_ang": 1.869, "bond_order": 0.5, "charge": -0.65, "hydrogen_bonds_accepted": 0}, {"atoms": "Ge2–H8", "group": "H", "length_ang": 1.536, "bond_order": 0.94, "charge": -0.1}, {"atoms": "Ge2–H9", "group": "H", "length_ang": 1.537, "bond_order": 0.94, "charge": -0.1}]}], "barrier": {"at_25_C_kJ_per_mol": {"ωB97M-V": 59.2, "PBE0-D3(BJ)": 68.4, "r²SCAN-D4": 57.2, "LC-ωPBE-D3(BJ)": 84.8, "CCSD(T)": 63.7, "ωB97M-V in C-PCM": 61.6}, "range_over_the_methods_kJ_per_mol": 27.6, "that_range_as_percent_of_ωB97M-V's_barrier": 47, "by_ωB97M-V_it_runs": "from the separate reactants to held point 1", "its_parts_by_ωB97M-V_kJ_per_mol": {"energy_in_a_vacuum": -103.4, "the_continuum": 148.6, "zero_point_energy": -5.1, "thermal_enthalpy": 1.8, "minus_T_times_entropy": 17.3}, "the_same_rise_by_the_structures'_B3LYP-D4_kJ_per_mol": 79.2}, "rates": [{"celsius": 25, "barrier_by_ωB97M-V_kJ_per_mol": 59.2, "log10_of_the_rate_per_second_with_1_mol_per_L_of_etchant": {"ωB97M-V": 2.4, "PBE0-D3(BJ)": 0.8, "r²SCAN-D4": 2.8, "LC-ωPBE-D3(BJ)": -2.1, "CCSD(T)": 1.6, "ωB97M-V in C-PCM": 2.0}, "log10_of_the_dilute_rate_constant_from_the_separate_reactants_by_ωB97M-V_L_per_mol_s": 2.4}, {"celsius": 80, "barrier_by_ωB97M-V_kJ_per_mol": 62.9, "log10_of_the_rate_per_second_with_1_mol_per_L_of_etchant": {"ωB97M-V": 3.6, "PBE0-D3(BJ)": 2.2, "r²SCAN-D4": 3.9, "LC-ωPBE-D3(BJ)": -0.2, "CCSD(T)": 2.9, "ωB97M-V in C-PCM": 3.2}}], "net_reaction": {"about": "That bond's reaction with the neutral reagent, between separate molecules in the continuum with no explicit water, each at 1 mol/L but for water, which is pure. Against eight measured equilibria, ωB97M-V's net reactions are 28 kJ/mol (109%) too favourable for the four in which HF replaces a borate's OH, and 6 (47%) off on average for the rest. Against the NBS tables (Wagman et al., J. Phys. Chem. Ref. Data 11, Suppl. 2, 1982), ωB97M-V in SMD hydrates a lone HF 14 kJ/mol (43%) too weakly, and a water 4 kJ/mol (16%) too strongly, which by itself makes the side with HF too high.", "smiles": "F + [GeH3][GeH2][GeH3] >> [F][GeH2][GeH3] + [GeH4]", "free_energy_at_25_C_kJ_per_mol": {"ωB97M-V": -25.9, "PBE0-D3(BJ)": -11.1, "r²SCAN-D4": -23.6, "LC-ωPBE-D3(BJ)": -20.6, "CCSD(T)": -14.6, "ωB97M-V in C-PCM": -20.6}, "energy_without_thermal_terms_by_ωB97M-V_kJ_per_mol": -13.9}, "starts_in_the_search": 15667, "doubts": ["Some of these results are doubtful; see the notes after them."], "series": ["Ge–GeH₃, with H or GeH₃ on the centre, in which what changes is the number of GeH₃ groups on the centre", "Ge(GeH₃)–GeH₃, with H or OH on the centre, in which what changes is the number of OH groups on the centre", "Ge(GeH₃)–GeH₃, with H or F on the centre, in which what changes is the number of F groups on the centre", "MH₂ with two M′H₃ groups, one of which leaves, in which what changes is the elements M and M′", "GeH₂(GeH₃)–GeH₃ with each etchant"], "structures_ang": {"the separate cluster": ["Ge 0.078 -1.775 1.013", "Ge -0.942 0.286 0.205", "Ge 0.616 1.564 -1.163", "H 1.325 -1.458 1.865", "H -0.905 -2.591 1.881", "H 0.518 -2.656 -0.175", "H -2.202 -0.053 -0.624", "H -1.400 1.145 1.406", "H -0.028 2.865 -1.689", "H 1.074 0.728 -2.376", "H 1.867 1.945 -0.344"], "the reactants' complex": ["Ge -0.812 -1.832 -0.230", "Ge 1.090 -0.513 0.527", "Ge 0.737 1.872 0.181", "F -2.966 1.377 -1.385", "H -0.563 -3.340 -0.010", "H -1.067 -1.602 -1.734", "H -2.087 -1.438 0.544", "H 2.361 -0.960 -0.232", "H 1.338 -0.783 2.029", "H -0.499 2.356 0.966", "H 1.958 2.689 0.658", "H 0.511 2.175 -1.314"], "held point 1": ["Ge 1.431 0.073 -0.874", "Ge 0.498 2.019 0.262", "Ge -1.882 -1.643 0.755", "F 1.625 3.396 -0.143", "H 2.689 0.531 -1.641", "H 1.824 -1.000 0.153", "H 0.408 -0.502 -1.867", "H 0.541 2.003 1.800", "H -0.853 2.538 -0.261", "H -0.827 -2.847 0.893", "H -3.024 -2.411 1.589", "H -2.432 -2.157 -0.665"], "the products' complex": ["Ge -0.073 0.735 1.471", "Ge -0.200 1.126 -0.926", "Ge 0.582 -2.532 -1.021", "F -0.877 2.868 -0.968", "H -1.058 -0.374 1.876", "H 1.356 0.316 1.858", "H -0.438 2.035 2.223", "H -1.305 0.441 -1.744", "H 1.101 1.376 -1.706", "H 1.174 -2.594 0.475", "H 0.679 -0.905 -1.041", "H -0.939 -2.491 -0.497"]}, "notes_on_the_results": {"doubts": ["The highest point of the climb is held point 1, and no saddle, so the barrier is only a rough one."]}, "run_times": ["search by a learned potential (OrbMol-v2) plus a model of solvation, 2 runs (11 to 12 atoms): 83 to 888 s each on 16 vCPUs (AMD EPYC).", "convergence of saddles, with the descents to their ends, by B3LYP-D4 in C-PCM water, in PySCF (12 atoms): 409 s on 4 vCPUs (AMD EPYC).", "relaxation of the lowest candidates by B3LYP-D4 in C-PCM water, in PySCF, 7 runs (1 to 12 atoms): 10 to 280 s each on 4 vCPUs (AMD EPYC).", "vibrations by B3LYP-D4 in C-PCM water, in PySCF, 3 runs (12 atoms): 93 to 127 s each on 16 vCPUs (AMD EPYC, Intel Xeon).", "vibrations by B3LYP-D4 in C-PCM water, in PySCF, 4 runs (2 to 11 atoms): 7 to 227 s each on 4 vCPUs (AMD EPYC).", "search by a learned potential (OrbMol-v2) plus a model of solvation, 3 runs (2 to 8 atoms): 11 to 151 s each on 4 vCPUs (AMD EPYC).", "def2-TZVPD single points in PySCF, in four functionals in SMD water, and in ωB97M-V also in C-PCM and a vacuum, 8 runs (1 to 12 atoms): 8 to 303 s each on 4 vCPUs (AMD EPYC, Intel Xeon)."]}